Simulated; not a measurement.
{"formula": "Cs2CuCrS4", "space_group": "C2/c", "property": "orbital make-up of the electronic states", "method": {"name": "r²SCAN+rVV10, with Löwdin's projections of the states", "program": "our DFT code", "known_error": "In our tests on 61 crystals, our DFT code and VASP agreed within 0.05 eV on a centre and 1 point on a share nine times in ten, but another choice of orbitals often changes a share by 10 to 60% of itself, and typically moves a centre by 0.1 eV, or by 0.3 for an early metal's d and 0.7 for a metal's p."}, "notes": ["Our DFT code projects the states on free atoms' orbitals, made orthogonal by Löwdin's method, and our own script averages over energy, so counts and shares are approximate.", "A shell's centre is the mean energy of the middle 80% of its filled states, over all its element's atoms, and its marks are the means around their 10% and 90% points. Its count includes its share of the bonds, so a formally empty shell has one too.", "Energies are from the valence-band top, and states are counted down to −12 eV, or −17 for Cs 5p, Cr 3d and S 3p. A shell may have gaps between its marks, so its centre is a mean and needn't be a level. Weight in a distant band can pull a mark far out, and the centre too.", "The shares of the highest filled and the lowest empty state are means over any states that are degenerate with them. Those within 0.3 eV can differ, since a flatter band nearby can outweigh that state.", "The rest of the states lies in shells that aren't named, such as most elements' outer s, or in no orbital, as between the atoms. Most metals' empty p shells aren't projected on, so their neighbours' counts and shares take in part of that weight.", "The empty d shell of Cs isn't projected on, so the other atoms' shares take in part of that weight.", "These states are calculated without spin–orbit coupling, which would split Cs 5p.", "The remaining notes are on the crystal's structure and ground state.", "r²SCAN+rVV10 can choose the wrong magnetic order, or give one to a crystal that really has none."], "caution": "The crystal's structure or ground state is in some doubt; see the notes after the results.", "structure": {"cell": {"a": 14.192, "b": 5.305, "c": 13.302, "beta": 118.12}, "sites": [["Cs", "8f", 0.1747, 0.2353, 0.0952], ["Cu", "4e", 0, 0.9982, 0.25], ["Cr", "4e", 0, 0.4977, 0.25], ["S", "8f", 0.0613, 0.2699, 0.6618], ["S", "8f", 0.1277, 0.268, 0.3702]], "relaxed_in": "r²SCAN+rVV10", "starting_structure": "a calculated one from the Alexandria database"}, "values": {"filled_shells": {"Cs 5p": {"electrons_per_atom": 6.0, "centre_eV": -8.44, "lower_mark_eV": -8.8, "upper_mark_eV": -8.1}, "Cu 3d": {"electrons_per_atom": 9.5, "centre_eV": -2.97, "lower_mark_eV": -4.2, "upper_mark_eV": -1.2}, "Cr 3d": {"electrons_per_atom": 5.0, "centre_eV": -3.13, "lower_mark_eV": null, "upper_mark_eV": -1.0}, "S 3p": {"electrons_per_atom": 4.8, "centre_eV": -2.92, "lower_mark_eV": -4.6, "upper_mark_eV": -0.8}}, "shares_within_0.3_eV_of_the_valence_band_top_percent": {"S 3p": 51, "Cr 3d": 41, "Cu 3d": 3, "the rest": 6}, "shares_within_0.3_eV_of_the_conduction_band_bottom_percent": {"Cr 3d": 49, "S 3p": 34, "Cu 3d": 12, "the rest": 5}, "shares_of_the_highest_filled_state_percent": {"S 3p": 54, "Cr 3d": 40, "Cu 3d": 3, "the rest": 4}, "shares_of_the_lowest_empty_state_percent": {"Cr 3d": 52, "S 3p": 30, "Cu 3d": 13, "the rest": 6}}, "ground_state": {"method": "r²SCAN+rVV10", "program": "our DFT code", "energy_above_hull_meV_per_atom": 7, "magnetic_order": "antiferromagnetic"}, "notes_on_the_results": {"notes": ["Part of Cr 3d lies far down, among the s bands, which pull its lower mark down to −6.4 eV, so that isn't given as a value.", "The highest energy at which Cs 5p holds most of the states is −8.19 eV, and the next band begins 2.70 eV above that.", "The remaining notes are on the crystal's structure and ground state.", "The crystal's relaxation began in space group Fddd with 16 atoms in the primitive cell, and didn't keep that symmetry.", "Against the structure on which the magnetic orders were first compared, the lowest one's relaxation strains the crystal by up to 4.6% and shifts atoms by up to 0.78 Å.", "Calculated moments can open a gap as narrow as this crystal's in one that is really a metal, as r²SCAN's do in TaSe₂, though a real gap may also be wider."]}, "run_times": {"this_property": ["Our DFT code, r²SCAN+rVV10 single point with density of states (32 atoms, 36 k-points, 240-point k-mesh for the density of states, spin-polarised): 5.5 min on 16 vCPUs (Intel Xeon)."]}}